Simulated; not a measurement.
{"material": "amorphous Mg₀.₇Ta₀.₃O₁.₄₅ on monolayer MoS₂", "family": "amorphous insulators on monolayer channels", "design": {"channel": "MoS2", "host": "Mg", "guest": "Ta", "share": 0.3, "nitrogen": 0}, "what": "one periodic stack of amorphous Mg₀.₇Ta₀.₃O₁.₄₅ and monolayer MoS₂, with two interfaces", "formula": "Mg37Mo12Ta16H8O81S24", "method": "A stack is periodic, with one perfect trigonal prismatic sheet of 12 formula units between the two faces of a film of the insulator. The film was melted and quenched alone by the learned potential PET-MAD, with every mass set to 25 u, and four hydrogens on each face, which extra anions balance (two H₂O in an oxide). Restraints kept it within 21 Å, the anions apart, and each hydrogen on an anion near its face. That potential, with D3's dispersion, laid the sheet on the film and set the stack's height. Then r²SCAN+rVV10 relaxed its atoms for up to about eight steps at Γ, and r²SCAN at one other k-point lined up the sheet and the film's middle by the potentials at their atoms. The insulator's edges are medians over 6 cells of the glass alone, which PET-MAD quenched and r²SCAN relaxed. They are from PBE0 with 1/ε∞ of exact exchange, in one snapshot of PET-MAD's zero-point and 300 K vibrations. The sheet is cut from the 2H crystal, as r²SCAN+rVV10 relaxes that. Its edges are the free sheet's in HSE06, each moved as spin–orbit coupling moves r²SCAN's. The code is our DFT code, but for the crystal, the spin–orbit shifts and the glass's ε∞, which are VASP's.", "check_against_measurements": {"summary": "This method failed its check, against 20 barriers for holes by photoemission on MoS₂ and WS₂ of one or more layers. A change of insulator was 1.31 eV off (root mean square), where 0.5 was allowed and predicting no change gives 1.28. The values were 1.0 eV off, and the worst, one each of TiO₂ and ZnO, 2.5 eV. Three changes of channel on silica were 0.95 eV off, against 0.57. Six conduction edges by internal photoemission were from 0.4 eV too low to 1.4 eV too high. These figures are from before hydrogen was tethered to the anions in the melt. The channel's gap, which the barrier for electrons subtracts, is unchecked, as are the density, the permittivity and the bonds.", "properties": {}}, "caveats": ["The barriers rest on the dipoles of the film's faces, which the potential and the assumed amount of hydrogen set, and the standard errors leave that out. The potential feels no long-range field, and nothing keeps a film unpolarised. So a stack's barriers are for the film's middle, between faces whose own can differ by 2 eV. An insulator that is grown on a sheet may meet it quite differently, and its screening of the sheet's gap isn't included.", "A stack has a gap if r²SCAN gives it over 0.3 eV at its one k-point. The others are averaged in, and the mean is unsound if they are the majority.", "By our own rule, a cell is partly crystallised if its cations' strongest Bragg peak is over half a perfect crystal's. Glassy ones have 0.15 to 0.4 of it, and some lie between.", "The hybrid's gaps of these glasses can miss those of real films by about 2 eV either way. Silica's is 9.9 eV against a measured 8.9 (Afanas'ev and Stesmans, 2000).", "The quick quench leaves defects in some films, such as molecules of water, or silicon with under four anions."], "this_stack": {"electron_barrier_ev": 2.929, "hole_barrier_ev": 1.226, "r2scan_gap_at_one_k_point_ev": 1.894}, "mean_of_all_stacks": {"electron_barrier_ev": 2.733, "hole_barrier_ev": 1.422, "percent_with_a_gap": 100.0}, "partly_crystallised": false, "strongest_bragg_peak_of_the_cations": 0.209, "closest_pair_across_without_hydrogen": {"atoms": "S–O", "angstrom": 2.95}, "hydrogens_on_no_anion": 0, "oxygens_with_two_or_more_hydrogens": 0, "quench_ps": 14.1, "structure_from_learned_potential": {"lattice_angstrom": [[11.0, 0.0, 0.0], [-5.5, 9.526, 0.0], [0.0, 0.0, 25.773]], "sites_fractional": [["Mo", 0.1889, 0.6864, 0.0603], ["S", 0.8555, 0.3545, 0.9994], ["S", 0.8551, 0.354, 0.1203], ["Mo", 0.3533, 0.0201, 0.0597], ["S", 0.0232, 0.6889, 0.0017], ["S", 0.0216, 0.6881, 0.1204], ["Mo", 0.1883, 0.1877, 0.0599], ["S", 0.856, 0.855, 0.9986], ["S", 0.8558, 0.8549, 0.1188], ["Mo", 0.354, 0.5209, 0.0597], ["S", 0.0227, 0.1884, 0.9992], ["S", 0.0222, 0.1878, 0.1197], ["Mo", 0.52, 0.8533, 0.0597], ["S", 0.1878, 0.5207, 0.9994], ["S", 0.1876, 0.5194, 0.1202], ["Mo", 0.5217, 0.3567, 0.059], ["S", 0.1882, 0.0218, 0.9994], ["S", 0.1877, 0.0215, 0.1203], ["Mo", 0.6883, 0.6886, 0.0589], ["S", 0.3539, 0.3546, 0.9994], ["S", 0.356, 0.3555, 0.1203], ["Mo", 0.8558, 0.0212, 0.0592], ["S", 0.52, 0.6877, 0.999], ["S", 0.5215, 0.6881, 0.1199], ["Mo", 0.6891, 0.1884, 0.0595], ["S", 0.354, 0.854, 0.9997], ["S", 0.3539, 0.8529, 0.12], ["Mo", 0.8544, 0.5203, 0.0602], ["S", 0.5211, 0.1876, 0.9992], ["S", 0.5224, 0.1913, 0.1185], ["Mo", 0.0222, 0.8561, 0.0598], ["S", 0.6895, 0.5219, 0.9986], ["S", 0.688, 0.5235, 0.1196], ["Mo", 0.0218, 0.3542, 0.0597], ["S", 0.6873, 0.0207, 0.9994], ["S", 0.6875, 0.0208, 0.1196], ["O", 0.7213, 0.7482, 0.3303], ["Mg", 0.6624, 0.2521, 0.6817], ["O", 0.2356, 0.902, 0.5926], ["O", 0.5457, 0.496, 0.7655], ["Ta", 0.4536, 0.3403, 0.7217], ["Mg", 0.4867, 0.422, 0.8465], ["Mg", 0.3876, 0.8482, 0.2531], ["O", 0.2952, 0.2141, 0.7732], ["O", 0.0206, 0.9932, 0.2915], ["Mg", 0.0946, 0.6702, 0.2741], ["O", 0.0976, 0.6917, 0.518], ["Mg", 0.2162, 0.1733, 0.5313], ["Mg", 0.8722, 0.9788, 0.5011], ["Ta", 0.2883, 0.503, 0.2707], ["O", 0.4645, 0.5132, 0.2792], ["O", 0.5835, 0.8819, 0.2615], ["O", 0.2666, 0.6022, 0.6665], ["Mg", 0.2858, 0.8601, 0.3716], ["O", 0.935, 0.5843, 0.8932], ["Mg", 0.5657, 0.4164, 0.5873], ["Mg", 0.2037, 0.3331, 0.7995], ["O", 0.8465, 0.5393, 0.4721], ["O", 0.6207, 0.3564, 0.8612], ["O", 0.9926, 0.0378, 0.6666], ["O", 0.5359, 0.093, 0.6355], ["O", 0.0018, 0.1087, 0.4392], ["Mg", 0.6753, 0.0847, 0.2399], ["O", 0.3776, 0.2166, 0.5791], ["O", 0.0455, 0.307, 0.6514], ["O", 0.5399, 0.2219, 0.7446], ["O", 0.0135, 0.0181, 0.5576], ["O", 0.2133, 0.4881, 0.3349], ["Ta", 0.3606, 0.0727, 0.6224], ["O", 0.0884, 0.6364, 0.7259], ["O", 0.5712, 0.524, 0.5217], ["O", 0.4252, 0.7071, 0.4626], ["Mg", 0.5823, 0.5524, 0.353], ["O", 0.5603, 0.3613, 0.6617], ["Ta", 0.7642, 0.3971, 0.289], ["O", 0.9264, 0.6884, 0.2656], ["O", 0.3939, 0.4831, 0.3946], ["Ta", 0.8207, 0.0761, 0.7546], ["O", 0.3175, 0.4184, 0.8597], ["O", 0.3434, 0.7698, 0.8751], ["O", 0.6875, 0.8393, 0.6465], ["O", 0.423, 0.7528, 0.3539], ["Mg", 0.0256, 0.4299, 0.3612], ["Mg", 0.6476, 0.9997, 0.6278], ["O", 0.148, 0.2787, 0.5709], ["O", 0.1783, 0.3284, 0.2447], ["Ta", 0.7563, 0.666, 0.4878], ["Mg", 0.2122, 0.0169, 0.3071], ["O", 0.3507, 0.8629, 0.761], ["O", 0.2442, 0.8556, 0.2959], ["Mg", 0.4849, 0.9095, 0.8253], ["Mg", 0.157, 0.4054, 0.5129], ["Ta", 0.8614, 0.811, 0.2777], ["O", 0.8115, 0.1112, 0.5834], ["Mg", 0.1501, 0.161, 0.7126], ["Mg", 0.4782, 0.3618, 0.2436], ["O", 0.6682, 0.4044, 0.2316], ["O", 0.0329, 0.5797, 0.6093], ["Mg", 0.6689, 0.703, 0.7885], ["Mg", 0.09, 0.9819, 0.432], ["O", 0.6815, 0.4414, 0.3435], ["O", 0.4637, 0.8176, 0.6033], ["Mg", 0.2579, 0.4309, 0.6221], ["O", 0.1398, 0.448, 0.4359], ["Mg", 0.3561, 0.0554, 0.7628], ["O", 0.4495, 0.0685, 0.8336], ["O", 0.2713, 0.314, 0.4782], ["O", 0.0181, 0.1953, 0.7652], ["Mg", 0.3487, 0.604, 0.8546], ["O", 0.6636, 0.6109, 0.8611], ["Mg", 0.0169, 0.1734, 0.2817], ["Mg", 0.2309, 0.7062, 0.5767], ["Ta", 0.7826, 0.5372, 0.8488], ["O", 0.4809, 0.7224, 0.724], ["Ta", 0.3209, 0.6126, 0.4039], ["O", 0.767, 0.8197, 0.2228], ["Mg", 0.0444, 0.566, 0.4578], ["O", 0.2824, 0.5617, 0.5572], ["O", 0.8526, 0.6737, 0.7914], ["O", 0.8442, 0.4163, 0.693], ["O", 0.6596, 0.5731, 0.4257], ["Mg", 0.7543, 0.2181, 0.5323], ["Ta", 0.9864, 0.1454, 0.6091], ["O", 0.8152, 0.4326, 0.7932], ["Ta", 0.4203, 0.0864, 0.4651], ["O", 0.9583, 0.3972, 0.5192], ["Mg", 0.1783, 0.2968, 0.4123], ["O", 0.9636, 0.4794, 0.2975], ["O", 0.8525, 0.674, 0.5554], ["O", 0.7093, 0.9888, 0.3843], ["O", 0.8668, 0.1275, 0.2325], ["O", 0.5483, 0.7631, 0.8304], ["O", 0.7312, 0.3756, 0.5702], ["Mg", 0.6421, 0.2345, 0.8093], ["Mg", 0.6159, 0.8481, 0.3325], ["O", 0.3035, 0.3494, 0.6881], ["O", 0.8453, 0.32, 0.4045], ["O", 0.7068, 0.2123, 0.2961], ["O", 0.1655, 0.6626, 0.396], ["Ta", 0.9117, 0.53, 0.5527], ["O", 0.4832, 0.0345, 0.2208], ["O", 0.8489, 0.6765, 0.6891], ["O", 0.2288, 0.0064, 0.3828], ["Ta", 0.4967, 0.7073, 0.6495], ["Mg", 0.0333, 0.4706, 0.6661], ["Mg", 0.4664, 0.4203, 0.4572], ["O", 0.773, 0.0914, 0.4778], ["Mg", 0.8453, 0.8463, 0.6823], ["O", 0.3594, 0.1728, 0.2662], ["Mg", 0.4782, 0.6461, 0.5311], ["Mg", 0.7178, 0.4101, 0.4175], ["O", 0.0049, 0.2313, 0.3545], ["O", 0.2422, 0.5423, 0.7863], ["O", 0.2323, 0.0229, 0.4912], ["O", 0.7892, 0.8927, 0.7521], ["Mg", 0.5858, 0.9092, 0.4561], ["O", 0.6837, 0.8001, 0.5], ["O", 0.5367, 0.0943, 0.5169], ["O", 0.483, 0.5526, 0.6164], ["O", 0.7012, 0.0839, 0.8045], ["Ta", 0.8586, 0.1518, 0.4094], ["O", 0.288, 0.0817, 0.688], ["O", 0.2623, 0.6452, 0.2402], ["O", 0.5194, 0.2723, 0.4407], ["O", 0.4433, 0.9603, 0.4242], ["Ta", 0.2864, 0.6786, 0.737], ["O", 0.9325, 0.8373, 0.471], ["O", 0.7491, 0.1099, 0.6949], ["Ta", 0.8945, 0.5763, 0.7337], ["Mg", 0.0673, 0.8545, 0.5366], ["H", 0.8817, 0.0808, 0.2037], ["H", 0.455, 0.0571, 0.1888], ["H", 0.4104, 0.126, 0.2541], ["H", 0.6366, 0.8471, 0.2409], ["H", 0.2685, 0.7758, 0.8914], ["H", 0.9635, 0.6247, 0.9276], ["H", 0.5973, 0.7767, 0.8629], ["H", 0.4201, 0.0886, 0.8659]]}, "structure_after_r2scan": {"lattice_angstrom": [[11.0, 0.0, 0.0], [-5.5, 9.526, 0.0], [0.0, 0.0, 25.773]], "sites_fractional": [["Mo", 0.2694, 0.6862, 0.0602], ["S", 0.9353, 0.3534, 0.9997], ["S", 0.9354, 0.3537, 0.1212], ["Mo", 0.4359, 0.02, 0.0612], ["S", 0.1026, 0.6873, 0.0004], ["S", 0.1022, 0.6862, 0.1209], ["Mo", 0.268, 0.1864, 0.0613], ["S", 0.9353, 0.8531, 0.9996], ["S", 0.9358, 0.8531, 0.1213], ["Mo", 0.435, 0.52, 0.0606], ["S", 0.1026, 0.1864, 1.0], ["S", 0.1003, 0.186, 0.1215], ["Mo", 0.6012, 0.8523, 0.0601], ["S", 0.269, 0.5195, 0.9995], ["S", 0.2686, 0.5196, 0.1211], ["Mo", 0.6024, 0.3538, 0.0614], ["S", 0.2695, 0.0209, 0.0005], ["S", 0.2676, 0.0191, 0.1215], ["Mo", 0.7687, 0.6869, 0.0606], ["S", 0.4351, 0.3526, 0.0007], ["S", 0.4349, 0.3538, 0.1223], ["Mo", 0.9356, 0.0195, 0.0604], ["S", 0.6013, 0.6858, 0.9996], ["S", 0.6016, 0.6865, 0.121], ["Mo", 0.769, 0.1873, 0.0603], ["S", 0.4355, 0.8542, 0.9999], ["S", 0.4351, 0.8511, 0.121], ["Mo", 0.9347, 0.5196, 0.0603], ["S", 0.6016, 0.1871, 0.0002], ["S", 0.6039, 0.1877, 0.1212], ["Mo", 0.1019, 0.8537, 0.0606], ["S", 0.7663, 0.5188, 0.0004], ["S", 0.7702, 0.5216, 0.1213], ["Mo", 0.1018, 0.353, 0.0605], ["S", 0.7687, 0.0201, 0.9997], ["S", 0.7674, 0.0189, 0.1202], ["O", 0.7025, 0.7556, 0.3269], ["Mg", 0.6412, 0.2485, 0.6815], ["O", 0.2133, 0.8996, 0.592], ["O", 0.528, 0.4922, 0.7669], ["Ta", 0.434, 0.3378, 0.722], ["Mg", 0.4715, 0.4209, 0.847], ["Mg", 0.3649, 0.8495, 0.2518], ["O", 0.2759, 0.2107, 0.7735], ["O", 0.0069, 0.9955, 0.2903], ["Mg", 0.0738, 0.6712, 0.2729], ["O", 0.0751, 0.6889, 0.5165], ["Mg", 0.1949, 0.1722, 0.5309], ["Mg", 0.8492, 0.9785, 0.5001], ["Ta", 0.2673, 0.5076, 0.2687], ["O", 0.4458, 0.5257, 0.2772], ["O", 0.5624, 0.8861, 0.2599], ["O", 0.2453, 0.6005, 0.6663], ["Mg", 0.2639, 0.8574, 0.37], ["O", 0.9248, 0.5828, 0.894], ["Mg", 0.5426, 0.414, 0.5871], ["Mg", 0.1846, 0.3289, 0.8004], ["O", 0.8214, 0.5373, 0.4713], ["O", 0.6057, 0.3543, 0.8629], ["O", 0.9711, 0.0371, 0.6664], ["O", 0.5144, 0.0896, 0.6347], ["O", 0.979, 0.1091, 0.4384], ["Mg", 0.6515, 0.0938, 0.2422], ["O", 0.3536, 0.214, 0.5797], ["O", 0.0248, 0.3057, 0.6507], ["O", 0.5192, 0.218, 0.7449], ["O", 0.9898, 0.0163, 0.557], ["O", 0.1908, 0.4879, 0.3325], ["Ta", 0.3389, 0.0694, 0.6219], ["O", 0.0675, 0.633, 0.7265], ["O", 0.5489, 0.524, 0.521], ["O", 0.4018, 0.7073, 0.4607], ["Mg", 0.5625, 0.5592, 0.3521], ["O", 0.5394, 0.3577, 0.6619], ["Ta", 0.7468, 0.4223, 0.2837], ["O", 0.8972, 0.6806, 0.2661], ["O", 0.3723, 0.4846, 0.3927], ["Ta", 0.8013, 0.0726, 0.7543], ["O", 0.3011, 0.4157, 0.8607], ["O", 0.3262, 0.7666, 0.8766], ["O", 0.6649, 0.8354, 0.6461], ["O", 0.3977, 0.753, 0.3509], ["Mg", 0.0024, 0.4306, 0.3582], ["Mg", 0.626, 0.9959, 0.6277], ["O", 0.1251, 0.2764, 0.5701], ["O", 0.1677, 0.3292, 0.2432], ["Ta", 0.7335, 0.6654, 0.4873], ["Mg", 0.2003, 0.0243, 0.3074], ["O", 0.3315, 0.8589, 0.7621], ["O", 0.2217, 0.8584, 0.2943], ["Mg", 0.4684, 0.9064, 0.8257], ["Mg", 0.1341, 0.4034, 0.5123], ["Ta", 0.8454, 0.8161, 0.2762], ["O", 0.7886, 0.1103, 0.5826], ["Mg", 0.1305, 0.1575, 0.7124], ["Mg", 0.4504, 0.3706, 0.2395], ["O", 0.6443, 0.4284, 0.2277], ["O", 0.011, 0.5774, 0.6084], ["Mg", 0.6544, 0.7004, 0.7893], ["Mg", 0.0684, 0.983, 0.4315], ["O", 0.6697, 0.4582, 0.3415], ["O", 0.4423, 0.8137, 0.6016], ["Mg", 0.2357, 0.427, 0.6218], ["O", 0.1207, 0.4487, 0.4347], ["Mg", 0.3355, 0.0516, 0.7631], ["O", 0.4303, 0.0646, 0.8342], ["O", 0.2496, 0.3116, 0.4769], ["O", 0.9982, 0.1914, 0.7657], ["Mg", 0.3302, 0.6007, 0.8543], ["O", 0.6498, 0.6084, 0.8625], ["Mg", 0.002, 0.178, 0.2813], ["Mg", 0.209, 0.7043, 0.5754], ["Ta", 0.7687, 0.5351, 0.8501], ["O", 0.46, 0.7189, 0.7235], ["Ta", 0.2977, 0.6117, 0.4022], ["O", 0.7643, 0.8375, 0.2194], ["Mg", 0.019, 0.5623, 0.4561], ["O", 0.2604, 0.5594, 0.5565], ["O", 0.8382, 0.6719, 0.7931], ["O", 0.8233, 0.4128, 0.693], ["O", 0.6366, 0.5752, 0.4246], ["Mg", 0.7283, 0.2163, 0.5313], ["Ta", 0.9633, 0.1432, 0.6084], ["O", 0.7933, 0.4288, 0.7933], ["Ta", 0.3947, 0.0866, 0.461], ["O", 0.9352, 0.3949, 0.5175], ["Mg", 0.1563, 0.2955, 0.4113], ["O", 0.9429, 0.4765, 0.2926], ["O", 0.8322, 0.6736, 0.5541], ["O", 0.6893, 0.9959, 0.3807], ["O", 0.8403, 0.1224, 0.2369], ["O", 0.5306, 0.7575, 0.8313], ["O", 0.7083, 0.3745, 0.5694], ["Mg", 0.6224, 0.2312, 0.8096], ["Mg", 0.5922, 0.85, 0.3313], ["O", 0.2833, 0.3466, 0.6888], ["O", 0.8252, 0.3232, 0.4026], ["O", 0.668, 0.2331, 0.2902], ["O", 0.1388, 0.6583, 0.3928], ["Ta", 0.89, 0.5277, 0.5517], ["O", 0.462, 0.0299, 0.2161], ["O", 0.8269, 0.6744, 0.6905], ["O", 0.2126, 0.0094, 0.3833], ["Ta", 0.4736, 0.7029, 0.6487], ["Mg", 0.0135, 0.4699, 0.6655], ["Mg", 0.4445, 0.4209, 0.456], ["O", 0.749, 0.0907, 0.4763], ["Mg", 0.8239, 0.8442, 0.6814], ["O", 0.3631, 0.1887, 0.2737], ["Mg", 0.4563, 0.6478, 0.5303], ["Mg", 0.6958, 0.4117, 0.4152], ["O", 0.9861, 0.2332, 0.3538], ["O", 0.2235, 0.5392, 0.7867], ["O", 0.2095, 0.0218, 0.4905], ["O", 0.7693, 0.8895, 0.7522], ["Mg", 0.5621, 0.9114, 0.4556], ["O", 0.6609, 0.8002, 0.4991], ["O", 0.5113, 0.096, 0.5134], ["O", 0.4603, 0.5473, 0.6164], ["O", 0.683, 0.0805, 0.8047], ["Ta", 0.8374, 0.1544, 0.4086], ["O", 0.2675, 0.0779, 0.6878], ["O", 0.2374, 0.6472, 0.2378], ["O", 0.4958, 0.2727, 0.4365], ["O", 0.4218, 0.9599, 0.4216], ["Ta", 0.2669, 0.6753, 0.7373], ["O", 0.9096, 0.8368, 0.4695], ["O", 0.7287, 0.1064, 0.6948], ["Ta", 0.8738, 0.5726, 0.7337], ["Mg", 0.0454, 0.8524, 0.5356], ["H", 0.8295, 0.0399, 0.2189], ["H", 0.4192, 0.0886, 0.2169], ["H", 0.445, 0.1834, 0.2853], ["H", 0.6146, 0.8528, 0.2389], ["H", 0.2468, 0.7729, 0.8882], ["H", 0.9708, 0.641, 0.9239], ["H", 0.5793, 0.7686, 0.8638], ["H", 0.403, 0.0877, 0.8664]]}, "definitions": "The barrier for holes is the channel's valence edge less the insulator's, and that for electrons is the insulator's conduction edge less the channel's. By our own rule, the glass's valence edge passes over one filled level for every 20 anions, which in oxides usually puts it 0.2 to 0.7 eV under the highest, and with nitrogen can put it further. Its conduction edge passes over up to as many empty levels that are spread over fewer than ten atoms.", "run_times": ["r²SCAN and HSE06 on the channel in our DFT code, 2 runs (3 to 12 atoms): 8 to 30 s each on 16 vCPUs (AMD EPYC, Intel Xeon).", "melt, quench and vibrations of the glass with PET-MAD, 6 runs (115 atoms): 2,219 to 2,625 s each on 4 vCPUs (AMD EPYC).", "r²SCAN relaxation of the glass in our DFT code, 6 runs (115 atoms): 159 to 523 s each on 16 vCPUs (AMD EPYC).", "levels of the glass in our DFT code, once with HSE06 and twice with dielectric-dependent PBE0, 6 runs (115 atoms): 299 to 588 s each on 16 vCPUs (AMD EPYC).", "melt and quench of the film with PET-MAD, 16 runs (142 atoms): 859 to 3,323 s each on 4 vCPUs (AMD EPYC, Intel Xeon).", "relaxation of the sheet on the film with PET-MAD and D3, 16 runs (178 atoms): 377 to 754 s each on 4 vCPUs (AMD EPYC, Intel Xeon).", "r²SCAN+rVV10 relaxation of the stack in our DFT code, 16 runs (178 atoms): 63 to 123 s each on 16 vCPUs (AMD EPYC)."]}